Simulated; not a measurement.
{"series": "α-In₂Se₃-type In₂S₃ (fourfold side down) on one layer, parallel, on a common lattice", "what_changes": "the lower layer", "about": "These values are gathered from the members' own records, and the series may have further members that aren't given here. A pair of members is compared in the methods that have both. The methods disagree on it if two put it in opposite orders, each by more than any stated margin, and it's otherwise too close to tell if one is within that margin. Signs are counted likewise. A percentage is null where the mean size is within the margin. Agreement between methods doesn't show that they're right.", "quantities": [{"quantity": "the barrier to sliding out of the lower hollow, in meV per cell"}, {"quantity": "the binding energy, in meV/Å²"}, {"quantity": "the spacing in the lower hollow, in Å", "methods_and_checks": ["Plane-wave PAW DFT in VASP, for free-standing layers with static nuclei, each in its method's own structure. Any values in HSE06 or the RPA are instead single points on the r²SCAN+rVV10 structures. Each layer's type of structure is assumed, and it may never have been made in that form. r²SCAN+rVV10's steps are 10% off measured ones in bilayers and 20% in thicker stacks, for BN and dichalcogenides. It puts MoS₂'s above those of WS₂, MoSe₂ and WSe₂, where the one study of all four puts it lowest. Barriers, binding energies and gaps weren't checked against measurements, and the one wall's width that was is 51% too large. "], "members": [{"member": "α-In₂Se₃-type In₂S₃ (fourfold side down)", "note": "In r²SCAN+rVV10, rev-vdW-DF2, rev-vdW-DF2 with spin–orbit coupling, optB86b-vdW and LDA a gap is under 0.15 eV, or closed. So small a gap is rough, since the k-mesh and the smearing can move it by a few hundredths of an eV or more. Its own record lists a doubt.", "r²SCAN+rVV10": 3.03, "LDA": 2.734}, {"member": "α-In₂Se₃-type In₂S₃ (fourfold side up)", "note": "Its own record lists a doubt.", "r²SCAN+rVV10": 3.052, "LDA": 2.775}], "agreement": {"margin": 0.005, "all methods": {"on_each_member's_sign": {"agree": 2, "disagree": 0}, "on_each_pair's_order": {"agree": 1, "disagree": 0}}, "LDA against r²SCAN+rVV10": {"on_each_member's_sign": {"agree": 2, "disagree": 0}, "on_each_pair's_order": {"agree": 1, "disagree": 0}, "mean_difference": -0.286, "mean_absolute_difference_as_percent_of_the_mean_size": 9.4, "mean_absolute_difference_in_changes_between_members_as_percent_of_their_mean_size": 86.4}}}, {"quantity": "the gap in the hollow that is lower in r²SCAN+rVV10, in eV", "methods_and_checks": ["Plane-wave PAW DFT in VASP, for free-standing layers with static nuclei, each in its method's own structure. Any values in HSE06 or the RPA are instead single points on the r²SCAN+rVV10 structures. Each layer's type of structure is assumed, and it may never have been made in that form. r²SCAN+rVV10's steps are 10% off measured ones in bilayers and 20% in thicker stacks, for BN and dichalcogenides. It puts MoS₂'s above those of WS₂, MoSe₂ and WSe₂, where the one study of all four puts it lowest. Barriers, binding energies and gaps weren't checked against measurements, and the one wall's width that was is 51% too large. "], "members": [{"member": "α-In₂Se₃-type In₂S₃ (fourfold side down)", "note": "In r²SCAN+rVV10, rev-vdW-DF2, rev-vdW-DF2 with spin–orbit coupling, optB86b-vdW and LDA a gap is under 0.15 eV, or closed. So small a gap is rough, since the k-mesh and the smearing can move it by a few hundredths of an eV or more. Its own record lists a doubt.", "r²SCAN+rVV10": 0.039, "HSE06": 0.409}, {"member": "α-In₂Se₃-type In₂S₃ (fourfold side up)", "note": "Its own record lists a doubt.", "r²SCAN+rVV10": 1.405, "LDA": 0.93, "HSE06": 1.865}], "agreement": {"margin": 0.02, "all methods": {"on_each_member's_sign": {"agree": 2, "disagree": 0}, "on_each_pair's_order": {"agree": 1, "disagree": 0}}, "HSE06 against r²SCAN+rVV10": {"on_each_member's_sign": {"agree": 2, "disagree": 0}, "on_each_pair's_order": {"agree": 1, "disagree": 0}, "mean_difference": 0.415, "mean_absolute_difference_as_percent_of_the_mean_size": 57.5, "mean_absolute_difference_in_changes_between_members_as_percent_of_their_mean_size": 6.6}}}]}